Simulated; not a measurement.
{"formula": "CsPb2NpCl8", "space_group": "P-1", "property": "refractive index and optical absorption", "method": {"name": "r²SCAN+rVV10 by independent particles, moved to HSE06's gap, without excitons, local fields, phonons or spin–orbit coupling", "program": "dft", "known_error": "In our test on PbTe, whose gap spin–orbit coupling nearly closes, this method falsely made it a solar cell of 28% efficiency."}, "notes": ["In a magnet one shift for all transitions is crude, and those within an ion's own shell, which colour many such crystals, are missing. With Pb and Np, spin–orbit coupling could lower the edge by anything from almost nothing to about 1.2 eV, and no value from this spectrum is corrected for that. If p, d or f levels of Pb and Np form a band edge, spin–orbit coupling mixes them, which can brighten a weak or forbidden transition, though not one that parity forbids, and can shrink the spread between polarisations. r²SCAN+rVV10 misplaces the f levels of Np, so the transitions from or to them are unreliable.", "Spin–orbit coupling, which is left out, splits a partly filled f shell, and may change the gap and this spectrum markedly.", "The onsets share the error of HSE06's gap. We have no test on such magnets, and in our tests on four magnetic dioxides of actinides HSE06 missed the measured gap by 0.3 eV on average.", "Coordinates of k are in the reciprocal axes of the conventional cell.", "The remaining notes are on the crystal's structure and ground state.", "A partly filled 5f shell has several states in r²SCAN, and a calculation can end in one that is up to 0.1 eV per atom above the lowest, with another gap and another ranking of the magnetic orders.", "The ground state's moments on neptunium are the spins alone, without the orbital moments that spin–orbit coupling brings. The real moments on neptunium, and their order, may be quite different, or they may vanish.", "r²SCAN puts the filled 5f levels of neptunium too high and the empty ones too low, so the real gap may be much wider than r²SCAN's, as it was by 1.5 to 2 eV in our tests of three dioxides.", "With spin–orbit coupling a gap in r²SCAN+rVV10 is usually too narrow, so it needn't be nearer the real one than the gap without.", "r²SCAN+rVV10 can choose the wrong magnetic order, or give one to a crystal that really has none."], "caution": "Some of these results are doubtful; see the notes after them.", "structure": {"cell": {"a": 6.627, "b": 6.388, "c": 9.288, "alpha": 83.07, "beta": 81.25, "gamma": 89.92}, "sites": [["Cs", "1a", 0, 0, 0], ["Pb", "2i", 0.5129, 0.5268, 0.2408], ["Np", "1b", 0, 0, 0.5], ["Cl", "2i", 0.2485, 0.8418, 0.693], ["Cl", "2i", 0.2848, 0.9067, 0.2725], ["Cl", "2i", 0.2406, 0.3602, 0.4926], ["Cl", "2i", 0.2386, 0.4525, 0.0646]], "relaxed_in": "r²SCAN+rVV10", "starting_structure": "a calculated one from the Alexandria database"}, "values": {"refractive_index_at_long_wavelengths": 1.86, "electronic_permittivity": 3.45, "refractive_index_at_589_nm": 1.91, "refractive_index_at_589_nm_by_polarisation": {"at 24° from b": 1.85, "at 16° from c": 1.92, "at 25° from a": 1.96}, "birefringence_at_long_wavelengths": 0.091, "birefringence_at_589_nm": 0.107, "abbe_number": 20, "onset_of_direct_absorption_at_1_per_μm_eV": 3.01, "onset_above_band_gap_eV": 0.15, "onset_of_direct_absorption_at_10_per_μm_eV": 5.63, "direct_absorption_at_589_nm_per_μm": 0, "efficiency_of_an_ideal_solar_cell_0.5_μm_thick_by_direct_absorption_percent": 4.2}, "ground_state": {"method": "r²SCAN+rVV10", "program": "dft", "energy_above_hull_meV_per_atom": 107, "magnetic_order": "ferromagnetic", "kind_of_order_is_decided_in_this_method": false}, "notes_on_the_results": {"notes": ["Spin–orbit coupling takes much of r²SCAN+rVV10's gap, so this spectrum, which lacks it, may be far from the real one.", "Every transition is moved up by 1.22 eV, which makes the least direct gap 2.87 eV, as in HSE06. That is also its band gap, to within 0.02 eV.", "The transition across r²SCAN+rVV10's least direct gap, at the zone-boundary point k = (0.5, 0, 0), is weak: its Kane energy 2|p|²/m is 0.06 eV, as a mean over polarisations. The first transition at that point whose mean Kane energy is 1 eV or more lies 2.88 eV higher.", "Some polarisation reaches 1 per μm at 2.98 eV, and at 3.41 eV all of them do, a spread of 0.43 eV. The first polarisation lies at 44° from b and the last at 17° from c, 88° apart.", "Up to 10 eV, the mean ε₂, smoothed by 0.1 eV, has peaks of 0.63 at 4.2 eV and 5.1 at 7.6 eV.", "Sunlight (AM1.5G) offers 2.7 mA/cm² above the band gap of 2.86 eV, of which a film 500 nm thick on a mirror, with no reflection at its front, absorbs 1.8. With only the radiative loss of a perfect absorber with that gap, a film's efficiency would be 4.2%.", "The remaining notes are on the crystal's structure and ground state.", "The crystal's relaxation moved far from the starting structure.", "The magnetic order is undecided, since the lowest states are too close to rank with confidence."]}, "run_times": {"this_property": ["HSE06 single point with band energies, 2 runs (12 atoms, 24 k-points, bands at 5 k-points, spin-polarised): 7.6 to 15 min each on 16 vCPUs (Intel Xeon).", "PBEsol+U single point, with its SCF unconverged (12 atoms, 8 k-points, spin-polarised): 1.9 min on 4 vCPUs (Intel Xeon).", "PBEsol+U single point, 2 runs (12 atoms, 8 k-points, spin-polarised): 26 s to 4.7 min each on 4 vCPUs (Intel Xeon).", "PBEsol+U search for the lowest filling of the orbitals (12 atoms, 8 k-points, spin-polarised, light settings): 2.6 min on 4 vCPUs (Intel Xeon).", "r²SCAN+rVV10 single point with independent-particle optics, 2 runs (12 atoms, 120 k-points, spin-polarised): 2.4 min (1 k-point for the optics, 36 empty bands) and 8.3 min (79 empty bands, k·p interpolation between the k-points) on 16 vCPUs (AMD EPYC).", "Together these used 9.4 vCPU-hours."]}}